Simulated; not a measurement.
{"formula": "La6PtSe5", "space_group": "C2/m", "property": "relaxed structure and formation energy", "method": {"name": "r²SCAN+rVV10", "program": "dft"}, "notes": ["A learned potential took the relaxation's first steps, and DFT finished it. No distortion of lower symmetry was looked for, except any that an order of spins or orbitals brings, so the crystal may be unstable against one.", "The values with spin–orbit coupling rest on a further run, with no atom moved. All the others leave it out.", "The hull is built from a list of measured and predicted phases of these elements, in the same method. Most of those were relaxed by a learned potential and then loosely by DFT, which in a few left the potential's cell as it was.", "In our tests the cohesive energies of 22 transition metals missed by 0.4 eV per atom on average, and a compound carries its elements' errors in proportion.", "The states at the Fermi level are averaged over about 0.1 eV.", "A label such as La1 counts that element's sites, in the structure's order.", "The formation energy is relative to double hcp La, fcc Pt and trigonal Se.", "Our list of phases has no other structure of this formula, so none was compared."], "values": {"formation_energy_eV_per_atom": -2.098, "energy_above_hull_meV_per_atom": 3, "cohesive_energy_eV_per_atom": 5.85, "band_gap_eV": 0.0, "states_at_fermi_level_per_eV_per_atom": 0.43, "unenhanced_sommerfeld_coefficient_mJ_per_K2_per_mol_of_atoms": 1.02, "density_g_per_cm3": 6.98, "volume_Å3_per_atom": 28.21, "magnetic_order": "none", "formation_energy_with_spin_orbit_eV_per_atom": -2.095, "band_gap_with_spin_orbit_eV": 0.0, "states_at_fermi_level_with_spin_orbit_per_eV_per_atom": 0.48, "dimensions_of_bonding": 3, "is_polar": false, "nearest_neighbours_Å": {"La–Pt": 2.96, "La–Se": 3.04}, "neighbours": {"La1": "1 Pt at 3.00 Å and 5 Se (2 at 3.04, 2 at 3.08 and 1 at 3.10 Å)", "La2": "1 Pt at 2.96 Å and 5 Se (4 at 3.05 and 1 at 3.07 Å)", "Pt": "6 La (4 at 2.96 and 2 at 3.00 Å) [octahedron]", "Se1": "6 La (4 at 3.05 and 2 at 3.10 Å)", "Se2": "6 La (2 at 3.04 and 4 at 3.05 Å)", "Se3": "6 La (2 at 3.05, 2 at 3.07 and 2 at 3.08 Å)"}, "lowest_mixture_of_other_formulas": [{"formula": "LaSe", "space_group": "Fm-3m", "share_of_atoms": 0.833, "formation_energy_eV_per_atom": -2.274, "structure_is_from": "the Materials Project"}, {"formula": "LaPt", "space_group": "Cmcm", "share_of_atoms": 0.167, "formation_energy_eV_per_atom": -1.237, "structure_is_from": "the Materials Project"}], "energy_above_that_mixture_meV_per_atom": 3}, "structure": {"cell": {"a": 7.48, "b": 12.893, "c": 7.454, "beta": 109.6}, "sites": [["La", "4i", 0.2442, 0, 0.7521], ["La", "8j", 0.2431, 0.1628, 0.2435], ["Pt", "2a", 0, 0, 0], ["Se", "2d", 0, 0.5, 0.5], ["Se", "4g", 0, 0.3343, 0], ["Se", "4h", 0, 0.1719, 0.5]], "relaxed_in": "r²SCAN+rVV10", "before_relaxation": {"source": "a calculated one from the Alexandria database", "space_group": "C2/m", "cell": {"a": 7.495, "b": 12.936, "c": 7.475, "beta": 109.55}, "sites": [["La", "4i", 0.2454, 0, 0.7515], ["La", "8j", 0.2446, 0.1639, 0.2448], ["Pt", "2a", 0, 0, 0], ["Se", "2d", 0, 0.5, 0.5], ["Se", "4g", 0, 0.3344, 0], ["Se", "4h", 0, 0.1712, 0.5]]}}, "notes_on_the_results": {"notes": ["Through its 5 Se, each La shares edges with 8 La, and corners with 9 La (La–Se–La 87 to 180°). That count leaves out Pt.", "The relaxed crystal is itself among the listed phases, one from Alexandria.", "No lower state came from starting with parallel or opposed spins."], "on_the_method": {"known_error": "On compounds with a large volume per atom in our tests, it missed measured formation enthalpies by 0.06 eV per atom and volumes by 1.7% on average. Its competing phases and elements may have used any of our builds. Put on one zero, their energies agreed within 0.13 meV per atom in nine of ten, but about one magnetic run in fifty ended in another state."}}, "run_times": {"relaxation_and_ground_state": ["The learned potential PET-MAD, first guess at the structure, which DFT may not use (12 atoms): 12 s on 4 vCPUs (Intel Xeon).", "r²SCAN+rVV10 single point (12 atoms, 3×3×3 k-mesh, spin-polarised): 13 s on 4 vCPUs (AMD EPYC).", "r²SCAN+rVV10 single point, 11 runs: from 7 s (12 atoms, 96 k-points, light settings) to 60 s (12 atoms, 96 k-points, spin-polarised, light settings) on 16 vCPUs (AMD EPYC), summing to 3.8 min.", "r²SCAN+rVV10 relaxation (12 atoms, 5×5×5 k-mesh, 5 steps): 16 s on 16 vCPUs (AMD EPYC).", "r²SCAN+rVV10 single point with band energies (12 atoms, 135 k-points, bands at 211 k-points): 36 s on 16 vCPUs (AMD EPYC).", "r²SCAN+rVV10 single point with density of states (12 atoms, 63 k-points, 504-point k-mesh for the density of states): 19 s on 16 vCPUs (AMD EPYC).", "r²SCAN+rVV10+SOC single point with density of states (12 atoms, 63 k-points, 504-point k-mesh for the density of states): 87 s on 16 vCPUs (AMD EPYC).", "Together these used 1.8 vCPU-hours."]}}